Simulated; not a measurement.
{"formula": "La2Zr2O7", "space_group": "Fd-3m", "property": "surface energy and band edges", "of": {"face": "(2 1 1)", "terminations": ["half a plane of O, with La (out of LaZr) at 0.19 Å, half a plane of O at 0.38 Å, half a plane of O at 0.91 Å and LaZrO at 1.29 Å beneath it as cut", "half a plane of O, with half a plane of O at 0.53 Å, Zr (out of LaZr) at 0.72 Å, half a plane of O at 0.91 Å and O at 1.44 Å beneath it as cut"]}, "method": {"name": "r²SCAN on a slab", "program": "dft"}, "notes": ["The cut isn't flat, but goes round some atoms.", "The cut breaks 12.6 La–O (2.34 to 2.64 Å) and 7.0 Zr–O (2.11 Å) bonds per nm², for the two new faces together.", "The slab's two sides differ, so its energy and stress are their means, and any pair of numbers is in the order of the terminations.", "The slab is bare and stoichiometric. A learned potential (PET-OMat) chose its cut.", "The remaining notes are on the crystal's structure and ground state.", "The gap in r²SCAN is typically 20 to 30% too narrow, by our tests."], "caution": "Some of these results are doubtful; see the notes after them.", "structure": {"origin_choice": 2, "cell": {"a": 10.814}, "sites": [["La", "16c", 0, 0, 0], ["Zr", "16d", 0.5, 0.5, 0.5], ["O", "8a", 0.125, 0.125, 0.125], ["O", "48f", 0.4184, 0.125, 0.125]], "relaxed_in": "r²SCAN", "starting_structure": "a measured one from the Crystallography Open Database", "slab": {"atoms": 176, "thickness_A": 17.7, "surface_cell": {"a": 7.65, "b": 18.73, "gamma": 90.0}}}, "values": {"mean_surface_energy_J_per_m2": null, "ionisation_energy_eV": null, "electron_affinity_eV": null}, "ground_state": {"method": "r²SCAN", "program": "dft", "energy_above_hull_meV_per_atom": 0, "magnetic_order": "none"}, "notes_on_the_results": {"notes": ["As cut, the slab has an electric field inside, from a polar cut or from charge that passes between its sides, and it wasn't relaxed. Another termination of this face needn't have one. Such a field tilts a slab's levels, and makes its energy depend on its thickness. So its figures are unreliable, and none is given as a value.", "The remaining notes are on the crystal's structure and ground state.", "Learned potentials relaxed some other structures of this formula and put them higher, and DFT didn't calculate them, so one may still be lower."], "on_the_method": {"known_error": "None applies, since it gives no value."}}, "run_times": {"this_property": ["The learned potential PET-OMat, first guess at the structure, which DFT may not use (22 atoms): 8 s on 4 vCPUs (AMD EPYC).", "The learned potential PET-OMat, screening and relaxations of candidate slabs, 7 runs: from 75 s (at most 128 atoms, 1 face) to 5.2 min (at most 200 atoms, 1 face) on 16 vCPUs, summing to 18 min.", "r²SCAN single point, 23 runs: from 14 s (22 atoms, 66 k-points) to 77 min (176 atoms, 6 k-points, cell with vacuum) on 16 vCPUs, summing to 4.3 h.", "r²SCAN single point, 6 runs (22 atoms): from 7 s (36 k-points) to 28 s (90 k-points) on 4 vCPUs (AMD EPYC), summing to 94 s.", "r²SCAN single point, 8 runs (cell with vacuum): from 29 min (132 atoms, 40 k-points) to 2.8 h (176 atoms, 32 k-points) on 32 vCPUs (AMD EPYC), summing to 7.7 h.", "r²SCAN relaxation in a fixed cell, 2 runs (3 k-points, cell with vacuum): 12 min (110 atoms, 6 steps) and 52 min (176 atoms, 9 steps) on 16 vCPUs (AMD EPYC).", "r²SCAN single point with band energies (176 atoms, 6 k-points, bands at 10 k-points, cell with vacuum): 36 min on 16 vCPUs (AMD EPYC).", "r²SCAN single point with band energies, 2 runs (22 atoms, bands at 1 k-point): 3 s (16 k-points) and 6 s (3×3×3 k-mesh) on 4 vCPUs (AMD EPYC).", "HSE06 single point (22 atoms, 16 k-points): 33 s on 16 vCPUs (Intel Xeon).", "HSE06 single point (110 atoms, 2 k-points, cell with vacuum): 96 min on 32 vCPUs (Intel Xeon).", "Together these used 400 vCPU-hours.", "These runs were for 11 cuts of its faces together."]}}